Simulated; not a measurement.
{"formula": "NaMnP", "space_group": "P4/nmm", "property": "lattice thermal conductivity", "of": {"temperature_K": 600}, "method": {"name": "the phonons' Boltzmann equation with three-phonon, four-phonon and isotope scattering but none by spins, and wave-like tunnelling between branches, on forces from r²SCAN", "program": "The DFT code, phono3py 4.13 and FourPhonon 1.3, with our own scripts for the force constants", "known_error": "In our test of r²SCAN near 300 K on 7 crystals with such strongly damped phonons, it was typically a factor of 1.4 from the measured value, and mostly too low. None of those was a metal or a magnet, or held hydrogen."}, "notes": ["The crystal is taken as perfectly ordered, and any mixing of its elements on one kind of site, as in a solid solution, would usually lower the conductivity, and greatly if their masses differ widely.", "The conductivity is a mean over directions, for the perfect lattice as it is at 0 K, whether or not that survives to this temperature.", "The force constants were fitted to the forces in 108 randomly displaced supercells, with Born charges found by perturbation theory with PBEsol+U, on the crystal as relaxed in that, with a U of 3.9 eV on Mn.", "The forces are those of the antiferromagnetic state that was calculated, at 0 K. Heat that the spins carry is left out, and so is their scattering of phonons. That scattering would lower the lattice's part, above all where the spins are disordered. In our test at 300 K, MnF₂, MnO and MnTe, and NiO and Fe₂O₃ with a U, came out at 0.7 to 1.4 times their measured conductivities, but Cr₂O₃ at 3.4 times.", "The strongest bonds set the cubic forces' share, which says little of a loosely held atom.", "The carriers' medians are weighted by the heat that each mode carries, and that of the free path needn't be the product of the other two. These medians follow whichever modes still carry the heat, so more scattering can raise them.", "The carriers' speed along a direction is only its part that way, and the figures that name no direction are of the mean.", "Branches are counted from the lowest at each wavevector.", "The phonons' mesh has 2,025 wavevectors, and a listed mode's share of the heat is that of all its equivalent wavevectors together. The modes nearest Γ also stand for the longer waves that the mesh misses, so their shares, and those of the lowest frequencies, depend on the mesh.", "Tunnelling between branches is in the conductivity, and is left out of the shares of the heat and of the medians.", "The heat capacity and the diffusivity too are the vibrations' alone.", "Wavevectors q are in the reciprocal axes of the conventional cell.", "The remaining notes are on the crystal's structure and ground state.", "r²SCAN can choose the wrong magnetic order, or give one to a crystal that really has none."], "caution": "Some of these results are doubtful; see the notes after them.", "structure": {"origin_choice": 2, "cell": {"a": 4.056, "c": 6.827}, "sites": [["Na", "2c", 0.25, 0.25, 0.3593], ["Mn", "2a", 0.75, 0.25, 0], ["P", "2c", 0.25, 0.25, 0.7962]], "relaxed_in": "r²SCAN", "starting_structure": "a calculated one from the Materials Project"}, "values": {"conductivity_W_per_m_K": 2.8, "conductivity_by_axis_W_per_m_K": {"a": 3.4, "b": 3.4, "c": 1.5}, "isotopically_pure_conductivity_W_per_m_K": 2.8, "conductivity_in_100_nm_grains_W_per_m_K": 2.2, "conductivity_by_axis_within_one_100_nm_grain_W_per_m_K": {"a": 2.8, "b": 2.8, "c": 1.1}, "frequency_below_which_heat_is_carried_in_100_nm_grains_cm-1": {"50%": 78, "90%": 164}, "percent_of_heat_by_the_lowest_three_branches_in_100_nm_grains": 84, "lattice_thermal_diffusivity_mm2_per_s": 1.3, "isochoric_heat_capacity_MJ_per_m3_K": 2.17, "heat_carriers": {"median_free_path_nm": 14, "median_speed_km_per_s": 2.9, "median_lifetime_ps": 4.2, "percent_of_heat_capacity_that_carries_half_the_heat": 1.4}, "heat_carriers_along_the_best_direction": {"median_speed_km_per_s": 2.4, "median_lifetime_ps": 3.9, "percent_of_heat_capacity_that_carries_half_the_heat": 1.0}, "heat_carriers_along_the_worst_direction": {"median_speed_km_per_s": 1.9, "median_lifetime_ps": 6.0, "percent_of_heat_capacity_that_carries_half_the_heat": 0.33}, "frequency_below_which_heat_is_carried_cm-1": {"50%": 70, "90%": 153}, "percent_of_heat_by_frequency_cm-1": {"0 to 20": 5, "20 to 40": 21, "40 to 60": 15, "60 to 80": 19, "80 to 100": 17, "100 to 120": 10, "120 to 140": 2, "140 to 160": 3, "160 to 180": 3, "180 to 200": 3, "over 200": 2}, "percent_of_heat_by_branch": {"1": 25, "2": 32, "3": 30, "4": 1, "5": 1, "6": 1, "7 to 18": 10}, "modes_that_carry_the_most_heat": [{"branch": 3, "at": "q = (1/15, 0, 0)", "equivalent_wavevectors": 4, "frequency_cm-1": 31, "speed_km_per_s": 5.7, "lifetime_ps": 27, "percent_of_heat": 4.5}, {"branch": 3, "at": "q = (1/15, 0, 1/9)", "equivalent_wavevectors": 8, "frequency_cm-1": 39, "speed_km_per_s": 5.1, "lifetime_ps": 10, "percent_of_heat": 2.4}, {"branch": 2, "at": "q = (1/15, 0, 1/9)", "equivalent_wavevectors": 8, "frequency_cm-1": 25, "speed_km_per_s": 3.1, "lifetime_ps": 27, "percent_of_heat": 2.3}, {"branch": 1, "at": "q = (1/15, 0, 0)", "equivalent_wavevectors": 4, "frequency_cm-1": 16, "speed_km_per_s": 3.0, "lifetime_ps": 42, "percent_of_heat": 1.9}, {"branch": 2, "at": "q = (1/15, 1/15, 0)", "equivalent_wavevectors": 4, "frequency_cm-1": 30, "speed_km_per_s": 3.8, "lifetime_ps": 30, "percent_of_heat": 1.8}, {"branch": 3, "at": "q = (2/15, 1/15, 1/9)", "equivalent_wavevectors": 16, "frequency_cm-1": 70, "speed_km_per_s": 4.9, "lifetime_ps": 5.5, "percent_of_heat": 1.7}, {"branch": 2, "at": "q = (1/15, 1/15, 1/9)", "equivalent_wavevectors": 8, "frequency_cm-1": 34, "speed_km_per_s": 3.6, "lifetime_ps": 16, "percent_of_heat": 1.7}, {"branch": 2, "at": "q = (2/15, 1/15, 1/9)", "equivalent_wavevectors": 16, "frequency_cm-1": 47, "speed_km_per_s": 3.5, "lifetime_ps": 8.7, "percent_of_heat": 1.4}], "heat_capacity_weighted_anharmonic_linewidth_percent_of_frequency": 4.3, "cubic_forces_at_classical_thermal_displacements_percent_of_harmonic": 27, "four_phonon_percent_of_heat_carrying_phonons_scattering": 14, "tunnelling_percent_of_conductivity": 6}, "ground_state": {"method": "r²SCAN", "program": "dft", "energy_above_hull_meV_per_atom": 0, "magnetic_order": "antiferromagnetic"}, "notes_on_the_results": {"notes": ["The conductivity would be 19% higher without four-phonon scattering, and 1% lower in the relaxation-time approximation.", "Our own correction for the longest sound waves, which phono3py's mesh samples poorly, gives 9% of the conductivity.", "The grains' walls are taken to scatter every phonon. The conductivity in grains includes 0.16 W/(m K) of tunnelling, which was calculated again with the walls' scattering added to the modes' widths. The values by axis within one grain include tunnelling.", "Tunnelling isn't calculated again for the mean values without four-phonon scattering and with one isotope of each element, but is held at 0.16 W/(m K).", "By the fitted force constants, the lowest optical mode at Γ is 133 cm⁻¹, moving the atoms mostly perpendicular to c, with 78% of its kinetic energy on Na and 18% on Mn; and the lowest mode of the waves that double the cell, at Z, is 49 cm⁻¹, moving the atoms mostly perpendicular to c, with 61% of its kinetic energy on Mn and 31% on P. A mode can be low because its atoms are heavy, so these shares needn't show which atom is held most loosely.", "At 600 K its phonons are strongly damped. Heat then also shifts their frequencies, which is left out, and can change the value by a third or more.", "A separate calculation of its harmonic spectrum, by frozen waves, found no imaginary mode at its own wavevectors.", "The remaining notes are on the crystal's structure and ground state.", "Without a U, the gap in r²SCAN of a compound with moments on an open d shell can be several times too narrow."]}, "run_times": {"this_property": ["Drawing of randomly displaced supercells: 1 s on 4 vCPUs (AMD EPYC).", "r²SCAN single point, 84 runs (spin-polarised): from 11 s (18 atoms, 12 k-points) to 32 s (30 atoms, 2×2×2 k-mesh) on 4 vCPUs, summing to 29 min.", "r²SCAN single point, 28 runs (spin-polarised): from 8 s (24 atoms, 16 k-points) to 26 s (30 atoms, 3×3×3 k-mesh) on 16 vCPUs (AMD EPYC), summing to 5.8 min.", "PBEsol+U single point, 2 runs (6 atoms, spin-polarised): 4 s (96 k-points) and 12 s (384 k-points) on 4 vCPUs (AMD EPYC).", "PBEsol+U relaxation (6 atoms, 96 k-points, spin-polarised, 6 steps): 12 s on 4 vCPUs (AMD EPYC).", "PBEsol+U single point with band energies, 4 runs (6 atoms, 384 k-points, spin-polarised): from 9 s (bands at 4 k-points) to 17 s (bands at 63 k-points) on 4 vCPUs (AMD EPYC), summing to 46 s.", "PBEsol+U DFPT permittivity and Born charges with their ground state (6 atoms, 192 k-points, 1,152-point k-mesh for the density and further k-points of its own for the field's response, spin-polarised): 45 s on 16 vCPUs (AMD EPYC).", "phono3py and FourPhonon, phonon Boltzmann transport with three-phonon scattering and randomly sampled four-phonon processes, after a fit of force constants to given forces (6 atoms, 2,025 three-phonon q-points): 3.2 min on 16 vCPUs (Intel Xeon).", "Together these used 4.6 vCPU-hours."]}}